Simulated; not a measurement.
{"formula": "In2O3", "space_group": "Ia-3", "property": "a dopant's or impurity's charge states, levels and formation energy", "of": {"defect": "interstitial P"}, "series": ["Guests between the atoms in In2O3 (Ia-3)", "P between the atoms in different crystals"], "results": {"r²SCAN": {"method": {"name": "r²SCAN supercell at one k-point, searched from several starting structures in PBEsol, with more supplied afterwards, corrected for its size, and set against HSE06's band edges, with the energies of the states that are stable or nearly so from a larger supercell of 160 atoms", "program": "VASP 6.6.1 for the supercells and the alignment of the band edges, and our DFT code for the host's permittivities, gap in HSE06 and competing phases, with our own scripts for the search, the relaxations and the size correction", "known_error": "As it's run here, against 10 measured levels of interstitials (all in Si or Ge), this method was 0.08 eV off on average, or 7% of the gap (18% at worst), where guessing mid-gap is 27% off. Any that it didn't find in the gap (2) count as at its edge. That passed our mark. The tests of the method as it's run here weren't blind: the calculation, and our rules for which values count, were refined after results on those cases had been seen, though nothing was fitted to them. Formation energies were checked only for 8 interstitial 3d metals in Si, and were 0.43 eV (16%) from measured ones on average, and mostly too low.", "formation_energies": "They are VASP's, all lowered by 0.22 eV, which is our DFT code's difference from it on single points at a charge of +5, each with its own elements. That is because VASP's PAW files here are lighter. At a charge of +3 the shifted energy still lies about 0.11 eV below our DFT code's."}, "values": {"host_band_gap_in_HSE06_eV": 2.6, "stable_charges": [5, 3, 2, 1, 0], "transition_levels": [{"charges": "+5/+3", "above_valence_band_eV": 1.81, "below_conduction_band_eV": 0.8}, {"charges": "+3/+2", "rests_on": "a hydrogen-like model with r²SCAN's band mass", "above_valence_band_eV": 2.38, "below_conduction_band_eV": 0.23, "kind": "shallow donor"}, {"charges": "+2/+1", "rests_on": "a hydrogen-like model with r²SCAN's band mass", "above_valence_band_eV": 2.5, "below_conduction_band_eV": 0.1, "kind": "shallow donor"}, {"charges": "+1/0", "rests_on": "a hydrogen-like model with r²SCAN's band mass", "above_valence_band_eV": 2.58, "below_conduction_band_eV": 0.03, "kind": "shallow donor"}], "formation_energy_with_fermi_level_at_valence_band_top_eV": {"+5": -7.86, "+4": -5.78, "+3": -4.24, "+2": -1.87, "+1": 0.64, "0": 3.22}, "formation_energy_with_fermi_level_in_mid_gap_eV": -1.35, "growth_for_these_energies": {"favours_the_defect": "most", "chemical_potentials_from_elements_at_0_K_eV": {"P": -1.35}, "in_equilibrium_with": ["solid InO from Alexandria", "solid In₂O(PO₄) from the Materials Project"]}}, "bader_charges": {"method": "Bader's partition of r²SCAN's density in our DFT code, on VASP's structures and spins, in units of e. They are usually much smaller than formal charges.", "by_the_cell's_charge": {"+5": {"guest": 3.86, "nearest_neighbours": [{"element": "O", "count": 4, "mean_charge": -1.52, "in_the_perfect_crystal": -1.3}]}, "+3": {"guest": 2.67, "nearest_neighbours": [{"element": "O", "count": 3, "mean_charge": -1.5, "in_the_perfect_crystal": -1.3}]}}}, "second_code": {"method": "Our DFT code repeated the stable states in r²SCAN as single points on VASP's structures and spins, with its own PAW files and its own energies of the elements. It then searched each for a lower electronic state, with the spin free and the atoms held. The structures, the band edges, any change in a larger supercell and any hydrogen-like estimate are taken from the first calculation, so those aren't checked.", "levels_above_valence_band": {"(+5/+3)": {"VASP_eV": 1.81, "dft_eV": 1.86, "difference_as_percent_of_the_gap": 2.1}}, "formation_energy_from_the_elements_in_mid_gap": {"VASP_eV": -2.48, "dft_eV": -2.7, "difference_as_percent": -8.9}, "search_by_charge": {"+5": "It found no state more than 0.05 eV lower.", "+3": "It found no state more than 0.05 eV lower."}}}, "HSE06": {"method": {"name": "HSE06 supercell at one k-point, with the atoms relaxed from where r²SCAN left them after a search in PBEsol, and from the structures that were supplied afterwards, and corrected for its size, with r²SCAN's changes of energy in a larger supercell of 160 atoms", "program": "Our DFT code, after the semilocal runs in VASP 6.6.1, with our own scripts for the search, the relaxations and the size correction", "known_error": "As it's run here, against 9 measured levels of interstitials (all in Si or Ge), this method was 0.13 eV off on average, or 12% of the gap (28% at worst), where guessing mid-gap is 26% off. Any that it didn't find in the gap (2) count as at its edge. That missed our pass mark, since it lacked over a fifth of the levels. It gave no value for 1 more. The tests of the method as it's run here weren't blind: the calculation, and our rules for which values count, were refined after results on those cases had been seen, though nothing was fitted to them."}, "values": {"host_band_gap_eV": 2.61, "stable_charges": [5, 3, 2, 1, 0], "transition_levels": [{"charges": "+5/+3", "above_valence_band_eV": 1.86, "below_conduction_band_eV": 0.74}, {"charges": "+3/+2", "rests_on": "a hydrogen-like model with r²SCAN's band mass", "above_valence_band_eV": 2.38, "below_conduction_band_eV": 0.23, "kind": "shallow donor"}, {"charges": "+2/+1", "rests_on": "a hydrogen-like model with r²SCAN's band mass", "above_valence_band_eV": 2.51, "below_conduction_band_eV": 0.1, "kind": "shallow donor"}, {"charges": "+1/0", "rests_on": "a hydrogen-like model with r²SCAN's band mass", "above_valence_band_eV": 2.58, "below_conduction_band_eV": 0.03, "kind": "shallow donor"}]}}, "DD-RSH-CAM": {"method": {"name": "DD-RSH-CAM supercell at one k-point, with the atoms relaxed from where r²SCAN left them after a search in PBEsol, and from the structures that were supplied afterwards, and corrected for its size, with r²SCAN's changes of energy in a larger supercell of 160 atoms", "program": "Our DFT code, after the semilocal runs in VASP 6.6.1, with our own scripts for the search, the relaxations and the size correction", "known_error": "As it's run here, against 9 measured levels of interstitials (all in Si or Ge), this method was 0.23 eV off on average, or 20% of the gap (54% at worst), and mostly too high, where guessing mid-gap is 26% off. Any that it didn't find in the gap (2) count as at its edge. That missed our pass mark, since it lacked over a fifth of the levels. It gave no value for 1 more. The tests of the method as it's run here weren't blind: the calculation, and our rules for which values count, were refined after results on those cases had been seen, though nothing was fitted to them."}, "values": {"stable_charges": null, "transition_levels": null}}}, "formation_energy_from_the_elements_in_mid_gap": {"about": "The guest comes from its element at 0 K, and any atom that it replaces returns to its own, so no compound limits their chemical potentials. The Fermi level is in the middle of HSE06's gap, and each method has its own lowest charge there. The elements have r²SCAN's structures and magnetic orders in each method, but for weak moments and moves worth under 0.05 eV, and any change that r²SCAN found in a larger supercell is added in each. Unless it's noted otherwise, the r²SCAN and rev-vdW-DF2 values are VASP's, shifted by our DFT code's difference from it on single points in r²SCAN. The HSE06 value comes from the same code and supercells as its levels, with no dispersion forces. The rev-vdW-DF2 value comes from single points in VASP on r²SCAN's structures and spins, at each charge within 0.5 eV of the lowest in r²SCAN. HSE06's and rev-vdW-DF2's formation energies haven't been checked against measurements. The shift of VASP's values is 0.22 eV downwards.", "r²SCAN": {"program": "VASP, shifted towards our DFT code", "charge": 5, "energy_eV": -2.7}, "HSE06": {"program": "our DFT code", "charge": 5, "energy_eV": -2.91, "by_charge_with_fermi_level_at_valence_band_top_eV": {"+5": -9.42, "+3": -5.7}}, "rev-vdW-DF2": {"program": "VASP, shifted towards our DFT code", "charge": 5, "energy_eV": -2.3}, "agreement": {"on_the_sign": "they agree", "spread_eV": 0.61, "spread_as_percent_of_the_mean_size": 23}}, "explaining_quantities": {"about": "These are for the first supercell, and the charges that came out stable, except those whose energy is only an estimate. Each functional relaxes from the last one's structure, and stops once it's predicted to gain under 8 meV more (16 in r²SCAN, after its first step), so distances may be a few hundredths of an Å off its own minimum, or still the last one's. One k-point can split bonds that should be equal, by as much as 6% for a soft centre in a narrow gap, and so a splitting of that size doesn't show a real distortion. A guest's move off its site may be false too. Orbitals are Kohn–Sham ones at the supercell's one k-point, which misses the band edges, and count from that functional's own valence-band top with no correction for the cell's charge, so they aren't transition levels. The nearest atoms needn't all be bonded.", "host_band_edges_on_r²SCAN's_structure_with_the_mean_potentials_aligned": {"r²SCAN": {"valence_band_top_eV": 0.0, "conduction_band_bottom_eV": 1.66}, "HSE06": {"valence_band_top_eV": -0.75, "conduction_band_bottom_eV": 1.85}}, "host_static_permittivity_in_r²SCAN_principal_values": [10.5, 10.5, 10.5], "r²SCAN": {"moments_and_shares": "within VASP's atomic spheres", "by_charge": {"+5": {"nearest_atoms_Å": {"O": [1.55, 1.56]}, "largest_move_of_a_host_atom_Å": 1.53, "the_cell's_moment_μB": 0, "highest_filled_orbital": {"eV": -0.09, "percent_on_the_guest": 0}, "lowest_empty_orbital": {"eV": 2.17, "percent_on_the_guest": 0}}, "+3": {"no_atom_moved_in_this_functional": true, "nearest_atoms_Å": {"O": [1.57, 1.57, 1.57], "In": [2.41]}, "largest_move_of_a_host_atom_Å": 1.7, "the_cell's_moment_μB": 0, "highest_filled_orbital": {"eV": 0.77, "percent_on_the_guest": 18}, "lowest_empty_orbital": {"eV": 2.5, "percent_on_the_guest": 3}}}}, "HSE06": {"moments_and_shares": "Hirshfeld's and Voronoi's, in our DFT code", "by_charge": {"+5": {"nearest_atoms_Å": {"O": [1.53, 1.55]}, "largest_move_of_a_host_atom_Å": 1.21, "the_cell's_moment_μB": 0, "highest_filled_orbital": {"eV": -0.11, "percent_on_the_guest": 0}, "lowest_empty_orbital": {"eV": 3.14, "percent_on_the_guest": 0}}, "+3": {"nearest_atoms_Å": {"O": [1.57, 1.57, 1.57], "In": [2.4]}, "largest_move_of_a_host_atom_Å": 1.69, "the_cell's_moment_μB": 0, "highest_filled_orbital": {"eV": 1.04, "percent_on_the_guest": 25}, "lowest_empty_orbital": {"eV": 3.49, "percent_on_the_guest": 2}}}}, "DD-RSH-CAM": {"moments_and_shares": "Hirshfeld's and Voronoi's, in our DFT code", "by_charge": {"+5": {"is_settled": false, "nearest_atoms_Å": {"O": [1.52, 1.53, 1.53, 1.53]}, "largest_move_of_a_host_atom_Å": 1.18, "the_cell's_moment_μB": 0, "highest_filled_orbital": {"eV": -0.13, "percent_on_the_guest": 0}, "lowest_empty_orbital": {"eV": 4.26, "percent_on_the_guest": 0}}, "+4": {"is_settled": false, "nearest_atoms_Å": {"O": [1.52, 1.53, 1.53, 1.53]}, "largest_move_of_a_host_atom_Å": 1.2, "the_cell's_moment_μB": 1, "moment_on_the_guest_μB": 0.01, "highest_filled_orbital": {"eV": 3.37, "percent_on_the_guest": 0}, "lowest_empty_orbital": {"eV": 4.25, "percent_on_the_guest": 0}}, "+3": {"is_settled": false, "nearest_atoms_Å": {"O": [1.55, 1.55, 1.55], "In": [2.42]}, "largest_move_of_a_host_atom_Å": 1.65, "the_cell's_moment_μB": 0, "highest_filled_orbital": {"eV": 1.33, "percent_on_the_guest": 28}, "lowest_empty_orbital": {"eV": 4.62, "percent_on_the_guest": 2}}}}}, "structure": {"host": {"relaxed_in": "r²SCAN", "relaxed_by": "our DFT code", "cell": {"a": 10.157}, "sites": [["In", "8a", 0, 0, 0], ["In", "24d", 0.2839, 0, 0.25], ["O", "48e", 0.0954, 0.1401, 0.6322]], "starting_structure": "a measured one from the Crystallography Open Database"}, "defect_in_r²SCAN": {"supercell_vectors_Å": [[0.0, 0.0, -10.157], [0.0, 10.157, 0.0], [10.157, 0.0, 0.0]], "the_16_nearest_atoms_from_the_guest_by_charge_Å": {"+5": [["O", 0.54, 1.34, 0.51], ["O", -1.51, -0.1, 0.3], ["O", 0.46, -0.17, -1.47], ["O", 0.54, -1.29, 0.69], ["In", 2.08, -1.8, -0.83], ["In", -0.67, -1.39, 2.45], ["In", -1.64, 1.93, -1.63], ["In", 2.26, 1.01, 1.85], ["O", 3.09, -0.25, 0.16], ["O", 0.66, 0.2, 3.09], ["O", -2.19, 0.04, -2.31], ["O", 0.29, 2.58, -2.12], ["O", -2.14, 2.61, 0.28], ["In", -0.76, -1.49, -2.97], ["In", -2.91, 1.18, 1.8], ["O", 0.67, -2.95, -2.0]], "+3": [["O", -0.89, -0.94, -0.89], ["O", 0.94, 0.89, -0.89], ["O", -0.89, 0.89, 0.94], ["In", 1.39, -1.39, 1.39], ["O", -0.73, -1.98, 1.92], ["O", 1.99, -1.92, -0.73], ["O", 1.92, 0.74, 1.99], ["In", -2.55, -0.32, -2.17], ["In", 0.32, 2.17, -2.54], ["In", -2.17, 2.55, 0.33], ["In", 2.61, -0.45, -2.18], ["In", -2.18, -2.61, 0.46], ["In", 0.45, 2.19, 2.61], ["O", -0.56, 3.34, -0.96], ["O", -0.97, 0.56, -3.34], ["O", -3.34, 0.97, -0.56]]}}}, "notes": {"on all the methods": ["Charges from +5 to −3 were calculated, in a supercell of 80 atoms whose images lie 10.2 Å apart. There, at one mean-value k-point, away from Γ, VASP relaxed 78 defect structures with PBEsol, and then, with r²SCAN, the best at each charge that the defect held. A relaxation stops, often at its first step in the second functional, once it is predicted to gain under 4 meV more in the first or 8 meV in the second (16 after its first step), and that gain is counted. One that runs out of steps may have up to 50 meV left. The size correction (after Kumagai and Oba) uses a static permittivity of 10.5. Of the structures in PBEsol, 36 began from random places, at charges of +5, +4 and +3. Where PBEsol left other forms near the best there, the lowest few were relaxed in r²SCAN too. Last, six in PBEsol began from the best structure of a nearby charge. That stage found no clearly lower state that is counted. Since the first supercell's size can decide between close structures, two more of them, at charges of +5 and +4, were relaxed in r²SCAN in a larger one too. No clearly lower state came of that. After all that, one more structure was supplied, since other runs of ours suggested a lower state or a further stable charge. At +3 there was one that we had reached by relaxations, at this charge or others, from a structure that our searches by DFT had found for another guest in this crystal. That one was relaxed in r²SCAN in the first supercell and, if it was sound there, in the larger one, which decides. That lowered r²SCAN's own state by 0.40 eV at +3. Each form that we had reached so was also tried in PBEsol at any nearby charge where it seemed promising, and only the best were supplied.", "But for what was supplied, only its likeliest places and some random ones were calculated, so a lower one may have been missed.", "A guest that takes a host atom's site, and leaves that atom between the others, can count as this defect too, but the search often misses such forms. The values aren't compared with those of the two as separate defects, which may cost less.", "Every value leaves out spin–orbit coupling, which in r²SCAN hardly changes the host's gap.", "The host was relaxed with its symmetry kept. On a coarser k-mesh that both codes took, VASP's gap with the supercell's PAW files differs from our DFT code's in HSE06 by +0.003 eV (+0.1%), and in DD-RSH-CAM by −0.003 eV (−0.1%).", "DD-RSH-CAM's share of exact exchange comes from the electronic permittivity in r²SCAN, and wasn't made self-consistent. Fitted to the screening in the random-phase approximation on r²SCAN's bands, its inverse range is 1.40 Å⁻¹.", "The search can still miss a lower structure. In 91 settled defects of a random sample, twelve further random starting structures at each charge that they held lowered the least energy at some Fermi level by over 0.1 eV in 11, in r²SCAN's first supercell. The median of those falls was 0.4 eV (17% of the gap), and the largest 1.9 eV. Counting unstable charges too, 27 of 424 states fell by over 0.1 eV. This record's values include no such further random structures.", "To scale any error here, 0.1 eV is 3.8% of this crystal's gap in HSE06. The tests and other runs of ours that the methods' notes cite mostly used earlier builds of the programs."], "on r²SCAN": ["Aligned by the mean electrostatic potential, HSE06's valence-band top lies 0.75 eV below r²SCAN's, and its conduction-band bottom 0.19 eV above r²SCAN's, whose gap is 1.66 eV with the supercell's settings. Unless it is said below, a deep level stays put while those edges move, so its depth changes by that edge's shift.", "With r²SCAN, VASP also relaxed the states that are stable or nearly so in a larger supercell, of 160 atoms whose images lie 14.4 Å apart, and corrected them likewise. That changed their energies by −0.12 eV at +5, −0.06 eV at +4 and 0.00 eV at +3. The results include those changes, while the structures and the relaxation that follows a capture are the first cell's. Any other charge takes the change of the nearest one that was repeated. Counting from the valence-band top, the first cell alone gave (+5/+3) at 1.75 eV; (+3/+2) shallow, about 0.23 eV from the conduction-band bottom by a hydrogen-like model; (+2/+1) shallow, about 0.1 eV from the conduction-band bottom by a hydrogen-like model; (+1/0) shallow, about 0.026 eV from the conduction-band bottom by a hydrogen-like model. A still larger cell might move the formation energy by up to as much again, either way.", "The level (+5/+3) takes more than one electron at once (negative U), and there the charge +4 lies 0.27 eV higher. The level (+3/+2) is shallow: no deeper state of its electron was found by a search that began in PBEsol, and a hydrogen-like model with a calculated band mass of 0.21 free-electron masses binds it by roughly 0.23 eV. The level (+2/+1) is shallow: no deeper state of its electron was found by a search that began in PBEsol, and a hydrogen-like model with a calculated band mass of 0.21 free-electron masses binds it by roughly 0.1 eV. The level (+1/0) is shallow: no deeper state of its electron was found by a search that began in PBEsol, and a hydrogen-like model with a calculated band mass of 0.21 free-electron masses binds it by roughly 0.026 eV.", "At a charge of +3, it has 3 O at 1.57 Å, and one In atom has moved 1.7 Å away from it.", "From its element at 0 K, whatever else that would form, it costs 1.35 eV less.", "The following capture's numbers are only for information, and aren't settled, since a carrier has a wide orbital, which so small a cell confines. The atoms then move, by 9.7 amu^½ Å in mass-weighted distance. Any error in HSE06's gap passes into these energies. That isn't among the levels above, since the state at a charge of +4 misses being stable by 0.27 eV where it comes nearest. In that state, with one unpaired electron, it has 4 O at 1.55 Å, and one In atom has moved 1.5 Å away from it.", "At a charge of +5 the correction for the cell's size is 4.5 eV. It takes the charge as a point, and hasn't been tested here at so high a charge, so what rests on that state is less sure than usual. No search was made for a distortion that traps its electron on the host's atoms, and one so light is taken to stay free.", "O₂ is taken as no richer than at 1000 K and 1 bar, and all else is at 0 K. With the Fermi level less than 1.57 eV above the valence-band top its energy is below zero, so it would form until it had pushed the Fermi level back.", "The size correction reaches 4.5 eV in the first supercell, so the energy at a charge of +5, +4 and +3 is less sure. HSE06 often makes so wide a gap too narrow, by a few tenths of an eV or, in the widest, by over 2 eV, so levels may lie further from one edge or both than is given, and one just inside the true gap may be missed. The edges' error also passes into the formation energies of charged states, and of those with a shallow or localised carrier.", "The chemical potentials rest on energies at 0 K in r²SCAN, by our DFT code, of the elements, the host and any competing phases, each relaxed within its symmetry and searched for lower magnetic states in small cells. Those phases were picked from lists of known and predicted crystals by earlier calculations and learned potentials' estimates, so one may have been missed. Unmeasured cells that seem to be only the host with a little of the guest weren't counted.", "The potentials depend on a compound of which our lists have no measured structure. If it isn't really so stable, the defect would usually cost less.", "Only the nearest neighbours are listed, so longer bonds may be left out."], "on HSE06": ["Our DFT code then relaxed the perfect cell and seven of the defect's structures in HSE06, on the same lattice. The perfect cell's atoms hardly moved. The valence-band top and the gap of 2.61 eV are HSE06's by our DFT code for the crystal's own cell, whose atoms were relaxed likewise, but on a k-mesh and with its symmetry kept. That hardly changed the gap.", "At each structure's end our DFT code searched for a lower electronic state, with the net spin free. The atoms were held in that search, so it can miss a state that is lower only once they have moved. For the states that count it found none more than 0.03 eV lower.", "Last, this hybrid relaxed the defect straight from each supplied structure. At +3 that gave the state that counts, whose gain on relaxing is from there.", "With r²SCAN, VASP also relaxed the states that are stable or nearly so in a larger supercell, of 160 atoms whose images lie 14.4 Å apart, and corrected them likewise. That changed their energies by −0.12 eV at +5, −0.06 eV at +4 and 0.00 eV at +3. HSE06 wasn't run in that cell, and its energies at those charges are given the same changes. Any other charge takes the change of the nearest one that was repeated.", "As the Fermi level rises through the gap, the defect's charge goes from +5 to +3, then +2, then +1, then 0. (+5/+3) lies 1.86 eV above the valence-band top and 0.74 eV below the conduction-band bottom. It takes more than one electron at once (negative U), and there the charge +4 lies 0.10 eV higher. (+3/+2) is shallow: no deeper state of its electron was found, and a hydrogen-like model with a calculated band mass of 0.21 free-electron masses binds it by roughly 0.23 eV. (+2/+1) is shallow: no deeper state of its electron was found, and a hydrogen-like model with a calculated band mass of 0.21 free-electron masses binds it by roughly 0.1 eV. (+1/0) is shallow: no deeper state of its electron was found, and a hydrogen-like model with a calculated band mass of 0.21 free-electron masses binds it by roughly 0.026 eV. No negative state was found to be stable in the gap.", "Counting from the valence-band top, the study from r²SCAN's energies, in the same gap, has (+5/+3) at 1.81 eV; (+3/+2) shallow, about 0.23 eV from the conduction-band bottom by a hydrogen-like model; (+2/+1) shallow, about 0.1 eV from the conduction-band bottom by a hydrogen-like model; (+1/0) shallow, about 0.026 eV from the conduction-band bottom by a hydrogen-like model.", "At a charge of +3, it has 3 O at 1.57 Å, and one In atom has moved 1.7 Å away from it.", "The defect's own relaxation in HSE06 gained 0.13 eV at +5, 0.11 eV at +4, 0.02 eV at +3, 0.03 eV at +2 and 0.05 eV at +1.", "The following capture's numbers are only for information, and aren't settled, since one of its two states isn't counted as stable. At a charge of +3 the defect can capture a hole from the valence-band top, which frees 1.76 eV. The atoms then move, by 11.2 amu^½ Å in mass-weighted distance, and give 1.89 eV to phonons, which is more than that, so it gives off no light. Of that relaxation, 0.14 eV is the correction for the cell's size, mostly for the ions' polarisation beyond it. The motion and its forces are only those within the cell. Any error in HSE06's gap passes into these energies. So this capture's relaxation may include a step from one well to another, which one pair of parabolas doesn't describe, and no phonon energy, Huang–Rhys factor, barrier or width is given. This capture is at the level (+4/+3), 1.76 eV above the valence-band top and 0.85 eV below the conduction-band bottom. That isn't among the levels above, since the state at a charge of +4 misses being stable by 0.10 eV where it comes nearest.", "At a charge of +5 the correction for the cell's size is 3.5 eV. It takes the charge as a point, and hasn't been tested here at so high a charge, so what rests on that state is less sure than usual. No search was made for a distortion that traps its electron on the host's atoms, and one so light is taken to stay free.", "These further numbers aren't settled. Another state at a charge of +2 isn't counted, since some of the charge is in a band. If it is counted, then by HSE06's own states, at +5, +4, +3, +2 and +1, (+3/+2) lies 0.54 eV inside the conduction band. The energy of so spread an electron depends on the cell. At its one k-point, the perfect crystal's lowest empty level lies 0.93 eV above the conduction-band bottom, and the electron gains up to 0.12 eV by exchange with itself.", "A shallow level's depth isn't the hybrid's own, since the model takes the mass and permittivity that the study in r²SCAN used. HSE06 often makes so wide a gap too narrow, by a few tenths of an eV or, in the widest, by over 2 eV, so levels may lie further from one edge or both than is given, and one just inside the true gap may be missed.", "Only the nearest neighbours are listed, so longer bonds may be left out."], "on DD-RSH-CAM": ["Our DFT code then relaxed the perfect cell and seven of the defect's structures in DD-RSH-CAM, on the same lattice. The perfect cell's atoms moved by up to 0.01 Å, which gained 0.03 eV, and the defect's structures were given the same moves beforehand. The valence-band top and the gap of 3.68 eV are DD-RSH-CAM's by our DFT code for the crystal's own cell, whose atoms were relaxed likewise, but on a k-mesh and with its symmetry kept. That hardly changed the gap. DD-RSH-CAM's share of exact exchange falls from 100% at short range to 23% at long range, which is the inverse of the crystal's electronic permittivity, and is half way between at 0.3 Å.", "At each structure's end our DFT code searched for a lower electronic state, with the net spin free. The atoms were held in that search, so it can miss a state that is lower only once they have moved. For the states that count it found none more than 0.03 eV lower.", "Last, this hybrid relaxed the defect straight from each supplied structure. At +3 that gave the state that counts, whose gain on relaxing is from there.", "With r²SCAN, VASP also relaxed the states that are stable or nearly so in a larger supercell, of 160 atoms whose images lie 14.4 Å apart, and corrected them likewise. That changed their energies by −0.12 eV at +5, −0.06 eV at +4 and 0.00 eV at +3. DD-RSH-CAM wasn't run in that cell, and its energies at those charges are given the same changes. Any other charge takes the change of the nearest one that was repeated.", "Its levels in DD-RSH-CAM aren't settled, since at a charge of +4 a carrier has a wide orbital, which in so small a cell gains up to 0.4 eV too much by exchange with itself.", "Counting from the valence-band top, the study from r²SCAN's energies, in HSE06's gap of 2.6 eV, has (+5/+3) at 1.81 eV; (+3/+2) shallow, about 0.23 eV from the conduction-band bottom by a hydrogen-like model; (+2/+1) shallow, about 0.1 eV from the conduction-band bottom by a hydrogen-like model; (+1/0) shallow, about 0.026 eV from the conduction-band bottom by a hydrogen-like model. That puts (+5/+3) 0.80 eV below HSE06's conduction-band bottom.", "These further numbers aren't settled. By DD-RSH-CAM's own states, at +5, +4, +3, +2 and +1, (+5/+4) lies 0.90 eV below the conduction-band bottom, and (+4/+3) lies 0.80 eV below the conduction-band bottom. The energy of so spread an electron depends on the cell. At its one k-point, the perfect crystal's lowest empty level lies 0.96 eV above the conduction-band bottom, and the electron gains up to 0.41 eV by exchange with itself."]}, "run_times": ["HSE06 single point, with a search for lower states, in our DFT code, 2 runs (80 to 81 atoms): 14 to 21 s each on one H100.", "HSE06 relaxation, with a search for lower states, in our DFT code, 2 runs (80 to 81 atoms): 13 to 17 s each on one H200.", "HSE06 band edges of the host in our DFT code (40 atoms): 54 s on 16 vCPUs (AMD EPYC).", "HSE06 relaxation of the host's own cell in our DFT code (40 atoms): 105 s on 8 vCPUs (AMD EPYC).", "HSE06 band edges of the host in our DFT code (40 atoms): 225 s on 8 vCPUs (Intel Xeon).", "HSE06 relaxation, with a search for lower states, in our DFT code, 3 runs (81 atoms): 16 to 28 s each on one H100.", "HSE06 relaxation, with a search for lower states, in our DFT code, 4 runs (81 atoms): 344 to 788 s each on 8 vCPUs (AMD EPYC).", "DD-RSH-CAM single point, with a search for lower states, in our DFT code (80 atoms): 454 s on 8 vCPUs (AMD EPYC).", "DD-RSH-CAM relaxation, with a search for lower states, in our DFT code, 4 runs (80 to 81 atoms): 398 to 2,271 s each on 8 vCPUs (AMD EPYC).", "DD-RSH-CAM band edges of the host in our DFT code (40 atoms): 102 s on 16 vCPUs (AMD EPYC).", "DD-RSH-CAM relaxation of the host's own cell in our DFT code (40 atoms): 226 s on 8 vCPUs (Intel Xeon).", "DD-RSH-CAM band edges of the host in our DFT code (40 atoms): 318 s on 8 vCPUs (AMD EPYC).", "DD-RSH-CAM relaxation, with a search for lower states, in our DFT code, 4 runs (80 to 81 atoms): 25 to 40 s each on one H200.", "DD-RSH-CAM relaxation, with a search for lower states, in our DFT code (81 atoms): 29 s on one H100.", "HSE06 single point of a reference in our DFT code (4 atoms): 20 s on 8 vCPUs (AMD EPYC).", "r²SCAN single point, with a search for lower states, in our DFT code, 3 runs (80 to 81 atoms): 42 to 80 s each on 8 vCPUs (AMD EPYC, AMD EPYC 9755).", "r²SCAN single point of a reference in our DFT code (4 atoms): 3 s on 8 vCPUs (AMD EPYC)."]}